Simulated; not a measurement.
{"formula": "Sr8CaMg2", "space_group": "C2/m", "property": "magnetic ground state among collinear orders", "method": {"name": "r²SCAN", "program": "dft", "known_error": "On metals with no moment on V to Ni or in an f shell in our tests, it told rightly whether a magnet has a net moment or is an antiferromagnet in 4 of 7, gave moments to 7 of 18 that have no magnetic order, and made weak magnets' moments several times too large. Its competing phases and elements may have used any of our builds. Put on one zero, their energies agreed within 0.13 meV per atom in nine of ten, but about one magnetic run in fifty ended in another state."}, "notes": ["The moments are spins alone, and a site's is that within a sphere whose radius is about 0.4 of its atom's shortest bond."], "caution": "Some of these results are doubtful; see the notes after them.", "structure": {"cell": {"a": 19.529, "b": 6.206, "c": 9.612, "beta": 114.71}, "sites": [["Sr", "4i", 0.1121, 0, 0.4729], ["Sr", "4i", 0.1852, 0, 0.9382], ["Sr", "4i", 0.3423, 0, 0.7656], ["Sr", "4i", 0.449, 0, 0.2633], ["Ca", "2a", 0, 0, 0], ["Mg", "4i", 0.2819, 0, 0.3436]], "relaxed_in": "r²SCAN", "starting_structure": "a calculated one from the Alexandria database"}, "values": {"magnetic_order": "ferromagnetic", "kind_of_order_is_decided_in_this_method": false, "net_moment_μB_per_formula_unit": 0.88, "magnetisation_T": 0.019, "site_moments_μB": {"Ca": 0.05, "Mg": 0.05}, "spin_polarisation_at_fermi_level_percent": -8, "list_of_orders": [{"order": "parallel spins", "energy_meV_per_magnetic_atom": 0}, {"order": "no moments", "energy_meV_per_magnetic_atom": 3.6}]}, "ground_state": {"method": "r²SCAN", "program": "dft", "energy_above_hull_meV_per_atom": 57}, "notes_on_the_results": {"notes": ["By their coarse meshes of k-points, the list's energies can be several meV off.", "The polarisation is averaged over about 0.1 eV, and is negative since it favours the minority spin.", "The magnetic order is undecided, since no order with opposed spins was tried. The values are for parallel spins. DFT often gives a metal weak moments that the real one lacks, so this one's may not be real.", "This is the lowest state found from two collinear starts. The list's distances and energies, per magnetic atom, are from rougher runs with fewer k-points, on the structure relaxed from parallel spins. With the two compared states relaxed and with the full k-points, the best other state lies 1.3 meV per magnetic atom higher. Most of the moment lies outside the spheres of the atoms that count as magnetic, so these energies aren't couplings between those atoms' spins. The atoms that count as magnetic here are half of the Sr, all of the Ca and all of the Mg."]}}